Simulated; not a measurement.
{"formula": "U2W3Si4", "space_group": "P2_1/c", "property": "orbital make-up of the electronic states", "method": {"name": "r²SCAN, with Löwdin's projections of the states", "program": "our DFT code", "known_error": "In our tests on 61 crystals, our DFT code and VASP agreed within 0.05 eV on a centre and 1 point on a share nine times in ten, but another choice of orbitals often changes a share by 10 to 60% of itself, and typically moves a centre by 0.1 eV, or by 0.3 for an early metal's d and 0.7 for a metal's p."}, "notes": ["Our DFT code projects the states on free atoms' orbitals, made orthogonal by Löwdin's method, and our own script averages over energy, so counts and shares are approximate.", "A shell's centre is the mean energy of the middle 80% of its filled states, over all its element's atoms, and its marks are the means around their 10% and 90% points. Its count includes its share of the bonds, so a formally empty shell has one too.", "Energies are from the Fermi level, and states are counted down to −12 eV, or −17 for U 6d, W 5d and Si 3p. A shell may have gaps between its marks, so its centre is a mean and needn't be a level. Weight in a distant band can pull a mark far out, and the centre too.", "In reality the 5f states of U are much changed by spin–orbit coupling and by correlation, which are left out, so their figures are only a rough guide.", "Densities of states are of both spins, and are converged to about 5%, except beside narrow peaks and in dips. Those at the Fermi level are averaged over about 0.1 eV, so beside a steep edge they take in its tail.", "The rest of the states lies in shells that aren't named, such as most elements' outer s, or in no orbital, as between the atoms. Most metals' empty p shells aren't projected on, so their neighbours' counts and shares take in part of that weight.", "The d shell of U is wide enough to take in part of the neighbours' states, so its weight in the filled states and at the Fermi level can be too high.", "These states are calculated without spin–orbit coupling, which would split W 5d.", "The remaining notes are on the crystal's structure and ground state.", "A partly filled 5f shell has several states in r²SCAN, and a calculation can end in one that is up to 0.1 eV per atom above the lowest, with another gap and another ranking of the magnetic orders. In our tests, r²SCAN's volumes for metals with moments on uranium ran from 4% too small to 7% too large.", "DFT can miss strong correlation in the 5f bands of uranium, so the real states at the Fermi level may be quite different.", "r²SCAN can give a metal moments that are too large, or that the real one lacks, and can choose the wrong order."], "caution": "The crystal's structure or ground state is in some doubt; see the notes after the results.", "structure": {"cell": {"a": 6.877, "b": 6.907, "c": 6.733, "beta": 109.44}, "sites": [["U", "4e", 0.3121, 0.1656, 0.4418], ["W", "2a", 0, 0, 0], ["W", "4e", 0.2547, 0.6633, 0.2469], ["Si", "4e", 0.0024, 0.633, 0.869], ["Si", "4e", 0.4094, 0.5434, 0.6291]], "relaxed_in": "r²SCAN", "starting_structure": "a calculated one from the Materials Project"}, "values": {"filled_shells": {"U 6d": {"electrons_per_atom": 3.1, "centre_eV": -3.56, "lower_mark_eV": -8.6, "upper_mark_eV": -1.0}, "U 5f": {"electrons_per_atom": 2.9, "centre_eV": -0.82, "lower_mark_eV": -2.9, "upper_mark_eV": -0.2}, "W 5d": {"electrons_per_atom": 5.1, "centre_eV": -2.81, "lower_mark_eV": -6.2, "upper_mark_eV": -0.8}, "Si 3p": {"electrons_per_atom": 2.6, "centre_eV": -3.84, "lower_mark_eV": -6.9, "upper_mark_eV": -1.7}}, "states_at_the_fermi_level_per_eV_per_atom": 0.67, "mean_states_per_eV_per_atom_in_ranges_from_the_fermi_level": {"−1.5 to 0 eV": 0.76, "−0.3 to 0 eV": 0.6, "0 to 0.3 eV": 0.79, "0 to 1.5 eV": 1.1}, "shares_at_the_fermi_level_percent": {"U 5f": 52, "W 5d": 29, "U 6d": 8, "Si 3p": 6, "the rest": 4}, "states_at_the_fermi_level_per_eV_per_atom_of_its_element": {"U 6d": 0.24, "U 5f": 1.57, "W 5d": 0.59, "Si 3p": 0.092}}, "ground_state": {"method": "r²SCAN", "program": "our DFT code", "energy_above_hull_meV_per_atom": 0, "magnetic_order": "ferromagnetic"}, "notes_on_the_results": {"notes": ["Within 1.5 eV of the Fermi level the density of states, per eV and atom and averaged over about 0.1 eV, is highest (1.58) at +1.25 eV. Within 1.5 eV of the Fermi level it is lowest (0.53) at −1.15 eV.", "The remaining notes are on the crystal's structure and ground state.", "The ground state's moments on uranium are the spins alone, without the orbital moments that spin–orbit coupling brings. The real moments on uranium, and their order, may be quite different, and in many such metals they vanish."]}, "run_times": {"this_property": ["Our DFT code, r²SCAN single point with density of states (18 atoms, 180 k-points, 1,100-point k-mesh for the density of states, spin-polarised): 3.6 min on 16 vCPUs (AMD EPYC)."]}}